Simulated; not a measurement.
{"material": "amorphous W₇₈Ti₂₂", "family": "amorphous metals", "design": {"base": "W", "second": "Ti", "second_percent": 22, "third": null, "third_percent": 0, "fourth": null, "fourth_percent": 0}, "nominal_atomic_percent": {"Ti": 22.0, "W": 78.0}, "method": "The learned potential PET-MAD-S 1.6 cooled 6 melts of about 100 atoms (starting temperature 2900 to 3200 K) at 23 to 76 K/ps, with its pressure corrected to DFT's, to 45% of their starting temperature, and then to 300 K in a few ps. r²SCAN then relaxed each glass's atoms and volume at 0 K. So fast a quench leaves more disorder than a real glass has, and the composition may really crystallise or unmix. VASP then calculated the cells in r²SCAN at one k-point, without spin. A cell counts as relaxed if no force is over 0.15 eV/Å. For the moduli, our DFT code relaxed the atoms of each cell further, to a tolerance of 0.01 eV/Å, in r²SCAN at one k-point, at VASP's volume and with spin treated as in VASP. In the cells that gave moduli, no atom moved by more than 0.06 Å. Our DFT code then relaxed the atoms again under each of six strains, at ±1%. A cell gives no moduli if an atom then moves by over 0.15 Å. The cells that stay elastic may be stiffer than the others. One k-point is coarse for a metal, so a finer mesh could move the moduli either way. The moduli are Voigt's averages, an upper bound. Neighbours are counted within the mean of their solid-angle shells, and their means are over the atoms. The mean bond length averages each kind of bond's median. The formation energy is from the elements' crystals and molecules, whose runs had their own cutoff and k-meshes, with no correction.", "check_against_measurements": {"summary": "Against measurements on amorphous metals, this method's mean error, and its root-mean-square error in a change, were: density 3% high and 9% (31 cases); Young's modulus 9% low and 17% (58 cases, and 2 with no value). Over amorphous materials of all sorts, they were 1% high and 2% for 50 bond lengths, and 1% high and 13% for 53 coordination numbers. No formation energy or thermal conductivity was compared. Magnetisations were compared almost only for alloys rich in Fe, Co and Ni. The spins start parallel, so a dilute alloy can keep a moment here and really be no ferromagnet, as Co₄₅Y₅₅ did, with 0.12 T. Moduli for which DFT relaxed the atoms under strain, as here, weren't compared with measurements. In those that were, a learned potential proposed how the atoms shift, which relaxes them less fully, and so gives stiffer values. So this record's method is probably further below measured moduli, on average, than that comparison shows.", "properties": {"density": {"bar": "missed, with an error in a change of 9%, against a bar of 5.5% and 80% for predicting no change", "least_change_taken_as_resolved": "10%"}, "Young's modulus": {"bar": "unchecked", "least_change_taken_as_resolved": "22%"}}}, "density_g_per_cm3": {"mean": 15.492, "standard_error": 0.022, "cells": 6}, "youngs_modulus_gpa": {"mean": 159.222, "standard_error": 5.967, "cells": 4}, "mean_coordination": {"mean": 12.797, "standard_error": 0.038, "cells": 6}, "mean_bond_length_angstrom": {"mean": 2.887, "standard_error": 0.004, "cells": 6}, "formation_energy_ev_per_atom": {"mean": 0.3, "standard_error": 0.005, "cells": 6}, "reuss_lower_bound_on_youngs_modulus_gpa": 154.246, "neighbours": {"Ti": {"Ti": {"number": 2.712, "median_distance_angstrom": 2.963}, "W": {"number": 10.205, "median_distance_angstrom": 2.902}}, "W": {"Ti": {"number": 2.878, "median_distance_angstrom": 2.902}, "W": {"number": 9.885, "median_distance_angstrom": 2.873}}}, "notes_on_the_results": {"remarks": ["5 of the 6 melts showed Bragg peaks at first, and ended amorphous only when cooled again, faster.", "Cell 2 gave no elastic constants. An atom moved by over 0.15 Å under a strain of 1%, which doesn't count as elastic.", "Cell 6 gave no elastic constants. An atom moved by over 0.15 Å under a strain of 1%, which doesn't count as elastic."]}, "run_times": ["tight r²SCAN relaxation in our DFT code, 6 runs (100 atoms): 42 to 81 s each on 16 vCPUs (AMD EPYC, Intel Xeon).", "r²SCAN relaxations in our DFT code at a strain of each sign, 27 runs (100 atoms): 70 to 274 s each on 16 vCPUs (AMD EPYC, Intel Xeon)."]}